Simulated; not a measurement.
{"formula": "C15H15Hf", "space_group": "P6_3/m", "property": "Bader charges", "method": {"name": "r²SCAN+rVV10, with Bader's analysis of the density", "program": "our DFT code", "known_error": "In our tests on over 100 crystals, our DFT code's and VASP's mean charges of an element differed by 0.01 e in the median, and by about 0.3 e at most, in perchlorates, where our DFT code's match a calculation with all the electrons."}, "notes": ["Sites are numbered by element in the order of the structure's list, and are given only where an element's atoms differ by 0.05 e or more.", "A Bader charge is not an oxidation state: in a salt it's usually smaller, and in an alloy it also counts how the atoms share the space.", "Our own script averages the atoms' charges, and gives any maximum of the density on a bond between two like atoms of a non-metal or metalloid to those atoms.", "The values leave out spin–orbit coupling.", "The remaining notes are on the crystal's structure and ground state.", "Without a U, the gap in r²SCAN+rVV10 of a compound with moments on an open d shell can be several times too narrow.", "r²SCAN+rVV10 can choose the wrong magnetic order, or give one to a crystal that really has none."], "caution": "The crystal's structure or ground state is in some doubt; see the notes after the results.", "values": {"mean_charges_e": {"Hf": 1.84, "C": -0.19, "H": 0.07}, "charges_of_unlike_sites_e": {"C1": -0.16, "C2": -0.17, "C3": -0.23}, "mean_basin_volumes_Å3": {"Hf": 17.2, "C": 10.7, "H": 5.9}}, "structure": {"cell": {"a": 7.884, "c": 9.983}, "sites": [["Hf", "2c", "1/3", "2/3", 0.25], ["C", "6h", 0.121, 0.2948, 0.25], ["C", "12i", 0.0218, 0.4369, 0.6797], ["C", "12i", 0.1044, 0.7581, 0.1353], ["H", "6h", 0.2657, 0.036, 0.25], ["H", "12i", 0.0994, 0.5637, 0.6159], ["H", "12i", 0.1314, 0.8077, 0.0326]], "relaxed_in": "r²SCAN+rVV10", "starting_structure": "a measured one from the Crystallography Open Database"}, "ground_state": {"method": "r²SCAN+rVV10", "program": "our DFT code", "energy_above_hull_meV_per_atom": 200, "magnetic_order": "ferromagnetic", "kind_of_order_is_decided_in_this_method": false}, "notes_on_the_results": {"notes": ["The remaining notes are on the crystal's structure and ground state.", "Its volume ends 5% smaller than in the measured structure from which it began. The calculation leaves out thermal and zero-point expansion.", "The magnetic order is undecided, since the lowest states are too close to rank with confidence.", "The gap depends on the order: in r²SCAN+rVV10 and on the same k-points, another state, with opposed spins and no net moment, has a gap that is 0.08 eV wider."]}, "run_times": {"this_property": ["Our DFT code, r²SCAN+rVV10 single point with Bader charges (62 atoms, 144 k-points, spin-polarised): 67 s on 16 vCPUs (AMD EPYC)."]}}